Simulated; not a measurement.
{"formula": "La2Pt12Ga7", "space_group": "P-6", "property": "orbital make-up of the electronic states", "method": {"name": "r²SCAN, with Löwdin's projections of the states", "program": "our DFT code", "known_error": "In our tests on 61 crystals, our DFT code and VASP agreed within 0.05 eV on a centre and 1 point on a share nine times in ten, but another choice of orbitals often changes a share by 10 to 60% of itself, and typically moves a centre by 0.1 eV, or by 0.3 for an early metal's d and 0.7 for a metal's p."}, "notes": ["Our DFT code projects the states on free atoms' orbitals, made orthogonal by Löwdin's method, and our own script averages over energy, so counts and shares are approximate.", "A shell's centre is the mean energy of the middle 80% of its filled states, over all its element's atoms, and its marks are the means around their 10% and 90% points. Its count includes its share of the bonds, so a formally empty shell has one too.", "Energies are from the Fermi level, and states are counted down to −12 eV, or −17 for La 5d, Ga 4s and Ga 4p. A shell may have gaps between its marks, so its centre is a mean and needn't be a level. Weight in a distant band can pull a mark far out, and the centre too.", "Densities of states are of both spins, and are converged to about 5%, except beside narrow peaks and in dips. Those at the Fermi level are averaged over about 0.1 eV, so beside a steep edge they take in its tail.", "The rest of the states lies in shells that aren't named, such as most elements' outer s, or in no orbital, as between the atoms. Most metals' empty p shells aren't projected on, so their neighbours' counts and shares take in part of that weight.", "The d shell of La is wide enough to take in part of the neighbours' states, so its weight in the filled states and at the Fermi level can be too high.", "The f shell of La is empty in the free atom, so its count is mixed in from other states, and its weight in the filled states and at the Fermi level depends much on the projection.", "These states are calculated without spin–orbit coupling, which would split Pt 5d."], "values": {"filled_shells": {"La 5d": {"electrons_per_atom": 2.0, "centre_eV": -3.16, "lower_mark_eV": -7.2, "upper_mark_eV": -0.4}, "La 4f": {"electrons_per_atom": 0.2, "centre_eV": -2.24, "lower_mark_eV": -5.0, "upper_mark_eV": -0.3}, "Pt 5d": {"electrons_per_atom": 9.0, "centre_eV": -3.48, "lower_mark_eV": -5.6, "upper_mark_eV": -1.6}, "Ga 4s": {"electrons_per_atom": 1.2, "centre_eV": -7.41, "lower_mark_eV": -9.6, "upper_mark_eV": -1.9}, "Ga 4p": {"electrons_per_atom": 2.2, "centre_eV": -4.16, "lower_mark_eV": -7.3, "upper_mark_eV": -0.8}}, "states_at_the_fermi_level_per_eV_per_atom": 0.36, "mean_states_per_eV_per_atom_in_ranges_from_the_fermi_level": {"−1.5 to 0 eV": 0.44, "−0.3 to 0 eV": 0.37, "0 to 0.3 eV": 0.42, "0 to 1.5 eV": 0.39}, "shares_at_the_fermi_level_percent": {"Pt 5d": 42, "Ga 4p": 26, "La 5d": 13, "Ga 4s": 6, "La 4f": 2, "the rest": 12}, "states_at_the_fermi_level_per_eV_per_atom_of_its_element": {"La 5d": 0.49, "La 4f": 0.064, "Pt 5d": 0.26, "Ga 4s": 0.064, "Ga 4p": 0.27}}, "structure": {"cell": {"a": 10.017, "c": 4.122}, "sites": [["La", "1a", 0, 0, 0], ["La", "1d", "1/3", "2/3", 0.5], ["Pt", "3j", 0.1451, 0.3949, 0], ["Pt", "3j", 0.3836, 0.1911, 0], ["Pt", "3k", 0.0242, 0.7612, 0.5], ["Pt", "3k", 0.5602, 0.1329, 0.5], ["Ga", "1e", "2/3", "1/3", 0], ["Ga", "3j", 0.0408, 0.5778, 0], ["Ga", "3k", 0.2698, 0.0177, 0.5]], "relaxed_in": "r²SCAN", "starting_structure": "a calculated one from the Alexandria database"}, "ground_state": {"method": "r²SCAN", "program": "our DFT code", "energy_above_hull_meV_per_atom": 37, "magnetic_order": "none"}, "notes_on_the_results": {"notes": ["Within 1.5 eV of the Fermi level the density of states, per eV and atom and averaged over about 0.1 eV, is highest (0.70) at the lower end of that range. Within 1.5 eV of the Fermi level it is lowest (0.28) at +0.90 eV."]}, "run_times": {"this_property": ["Our DFT code, r²SCAN single point with density of states (21 atoms, 144 k-points, 1,024-point k-mesh for the density of states): 3.8 min on 16 vCPUs (Intel Xeon)."]}}